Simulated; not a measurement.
{"material": "amorphous SiO₂/largely crystalline HfO₂ with an oxide layer of 50% Na and 50% Ti", "family": "dipole layers between amorphous silica and largely crystalline hafnia", "design": {"dopant": "Ti", "codopant": "Na", "share": 50}, "added_cations_1e14_per_cm2": {"Na": 3.63, "Ti": 3.63}, "method": "Learned potentials made this structure. NEP89 quenched the two films, and PET-MAD relaxed them, and then, with every mass set to 25 u, melted the middle of the stack at 5000 K, held it at 3200 K for 4.5 ps, cooled it to 1400 K in 9 ps and then to 100 K, and relaxed it. r²SCAN at 500 eV (PAW, Γ point, dipole correction) then relaxed it for up to 12 steps, towards 0.12 eV/Å. Atoms tagged 0 stayed where the potentials put them, and those tagged 2 moved as one body. The undoped stacks' and crystalline oxides' values were calculated beforehand in the DFT code, with the same PAW files. A threshold shift is the vacuum step of a blank, which is the same stack with a layer of HfO₂, less this stack's.", "check_against_measurements": "This method missed its check: for six elements, differences between mean shifts were 0.32 V off, where 0.25 was allowed and predicting no change gives 0.44. That supports a large change's direction, and not its size. The other quantities are unchecked. No measured shift was compared for Na. Measured with Ti alone, in other stacks: about +0.25 V for 1 nm of its oxide (Maeng et al., Applied Physics Letters 96, 082905, 2010).", "limits": "There is no silicon channel, gate metal or fixed charge, and the layer was put at the interface by hand. The potentials have no explicit long-range electrostatics. PET-MAD's energies favour large dipoles more than r²SCAN's do, so it probably exaggerates differences between layers. The slab's free faces can set its gap. The melt's height is fixed by an assumed volume for each oxide, which the added thickness mostly repeats.", "note": "This is one small glass. Its step scatters from glass to glass by 0.6 to 1.2 V, depending on the layer, so only the mean of many is a prediction. A state's shares are as the DFT code divides it among the atoms, and another division would give other shares.", "zero_of_the_shifts": "The blank only adds HfO₂ to HfO₂, which should shift nothing, yet its vacuum step lies 0.26 ± 0.05 V from that of the stack with no layer, for an unknown cause. So the zero of these shifts is unsure by about that much, and those from the blank were mostly more negative than the measured ones.", "threshold_shift_of_all_cells_V": {"mean": -0.97, "standard_error": 0.075, "cells": 127, "mean_from_the_stack_with_no_layer": -0.704}, "r2SCAN": {"vacuum_step_hafnia_less_silica_eV": 0.639, "slab_gap_eV": 3.155, "highest_filled_state_shares": {"O": 0.95, "Si": 0.0, "Hf": 0.05, "Na": 0.0, "Ti": 0.0}, "lowest_empty_state_shares": {"O": 0.23, "Si": 0.02, "Hf": 0.04, "Na": 0.0, "Ti": 0.7}, "threshold_shift_V": -2.316, "largest_force_left_eV_per_angstrom": 0.093, "dopants": {"Na": {"effective_coordination_number": 4.13, "oxygen_bond_angstrom": 2.403, "share_of_its_oxygens_on_Si": 0.62, "share_of_its_oxygens_on_Hf": 0.38}, "Ti": {"effective_coordination_number": 4.07, "oxygen_bond_angstrom": 1.86, "share_of_its_oxygens_on_Si": 0.41, "share_of_its_oxygens_on_Hf": 0.59}}, "Si_O_Si_bridges": 41, "oxygens_on_one_Si": 14, "O_O_bonds": 0}, "structure_from_the_learned_potentials": {"cell_angstrom": [10.5, 10.5, 29.0], "elements": "O O O O Si O O Si Si Si O O Si O O O O Si Si O O O O O Si Si O Si O O O O O Si Si Si O Si Si Si Si O O O O O O Si O O O O O O O O O O Si Si Si O O Si O O Si O O O Si O O O Hf O O Hf O O O Hf O O Hf O Hf Hf O O O O Hf Hf Hf O O O Hf Hf O O O O O O O Hf Hf Hf Hf O O Hf Hf O O O O Hf O O Hf Hf O Hf O Hf O O O Hf O O O O O O Hf O O O O O Na O O O Ti Ti Na Ti O Na O Ti O O O Na O O", "tags": "010010111110011101101110100110101000000001110010011010100001000001101110212112121222212221121112211222222211111112221111121121121212121222221211111111111111111111", "positions_angstrom": [[6.782, 2.084, 7.71], [10.083, 7.868, 10.595], [2.41, 1.189, 8.508], [6.141, 0.869, 5.471], [10.489, 5.531, 16.826], [6.708, 7.78, 6.739], [2.002, 4.966, 13.369], [9.131, 1.001, 12.053], [0.124, 4.413, 9.841], [7.479, 9.167, 12.374], [0.355, 7.104, 17.328], [4.824, 8.987, 5.592], [7.979, 6.825, 7.157], [1.113, 2.832, 14.871], [4.614, 5.763, 10.429], [0.759, 5.215, 11.061], [10.348, 5.186, 8.392], [2.451, 2.357, 9.656], [8.552, 7.539, 10.116], [9.706, 1.882, 8.113], [2.443, 1.59, 11.068], [7.605, 7.886, 13.329], [7.991, 6.073, 10.554], [5.014, 4.557, 7.908], [6.373, 2.134, 11.422], [10.426, 5.354, 6.777], [1.465, 5.712, 6.325], [7.95, 4.629, 11.313], [1.892, 9.017, 9.757], [2.702, 5.34, 8.603], [1.07, 3.17, 9.481], [10.083, 3.88, 6.221], [10.162, 6.345, 13.313], [9.359, 0.531, 8.947], [7.016, 2.098, 6.098], [4.957, 0.007, 6.199], [5.346, 5.989, 5.649], [6.513, 0.741, 8.568], [1.21, 9.049, 8.231], [5.143, 7.518, 6.259], [9.977, 2.309, 6.566], [7.561, 8.623, 10.795], [7.816, 1.917, 12.146], [9.193, 3.884, 10.474], [9.336, 6.486, 6.282], [7.905, 10.429, 8.586], [3.733, 3.335, 9.716], [2.366, 6.455, 7.476], [0.948, 1.643, 6.232], [8.822, 10.048, 12.639], [6.172, 1.252, 10.045], [7.331, 5.355, 7.346], [1.038, 9.679, 12.073], [8.602, 1.874, 5.758], [6.656, 3.703, 10.856], [1.222, 7.476, 8.021], [6.362, 3.542, 5.697], [3.753, 7.246, 7.122], [2.174, 0.802, 6.912], [0.981, 5.949, 12.512], [5.979, 4.816, 6.627], [10.334, 9.829, 8.506], [5.356, 10.391, 7.796], [4.13, 4.898, 9.224], [1.809, 9.721, 6.883], [1.817, 7.273, 11.916], [1.966, 4.193, 14.867], [3.577, 0.885, 6.091], [9.543, 0.884, 10.476], [10.433, 4.428, 18.032], [1.044, 8.44, 11.05], [8.545, 7.534, 8.477], [7.676, 5.6, 21.703], [7.421, 9.67, 18.943], [2.424, 6.719, 21.999], [2.467, 8.377, 18.006], [2.727, 10.204, 16.42], [9.426, 1.468, 22.001], [9.472, 7.069, 19.852], [7.673, 8.126, 21.511], [2.416, 4.029, 19.336], [4.174, 4.136, 23.099], [4.166, 2.879, 21.516], [5.924, 8.092, 23.462], [2.423, 1.47, 22.001], [5.892, 6.947, 19.879], [5.926, 6.718, 21.994], [4.173, 9.385, 23.097], [2.426, 5.285, 23.529], [4.732, 6.836, 17.433], [4.34, 9.695, 19.099], [0.671, 8.126, 21.513], [7.636, 2.734, 19.288], [4.033, 2.918, 19.334], [4.12, 7.688, 19.185], [5.927, 5.284, 23.523], [0.672, 2.876, 21.518], [5.873, 1.807, 19.868], [6.339, 5.466, 17.194], [5.925, 1.468, 21.999], [9.425, 2.841, 23.471], [2.422, 8.092, 23.469], [5.924, 0.032, 23.526], [2.425, 0.034, 23.527], [4.174, 0.353, 21.707], [7.674, 2.876, 21.515], [3.511, 3.788, 15.217], [7.655, 7.779, 19.314], [0.789, 2.959, 19.117], [2.545, 0.038, 18.418], [5.946, 0.21, 18.044], [9.166, 5.572, 15.884], [6.294, 3.934, 15.792], [0.674, 9.381, 23.098], [7.675, 9.38, 23.096], [9.425, 0.031, 23.528], [6.339, 6.531, 15.225], [2.446, 1.522, 19.856], [7.545, 7.013, 17.581], [1.431, 0.974, 15.586], [1.156, 1.604, 17.539], [7.675, 0.351, 21.709], [8.255, 6.229, 14.215], [4.954, 7.964, 15.61], [9.423, 8.089, 23.465], [0.766, 7.825, 19.297], [2.432, 6.859, 19.929], [7.676, 4.134, 23.096], [5.196, 1.351, 15.149], [9.423, 5.283, 23.525], [4.172, 1.544, 17.773], [0.675, 4.133, 23.102], [4.848, 4.013, 17.852], [5.923, 2.844, 23.467], [10.435, 1.603, 12.796], [0.675, 0.35, 21.708], [0.676, 5.598, 21.709], [2.423, 2.843, 23.473], [9.426, 6.717, 21.996], [4.166, 8.128, 21.513], [0.705, 9.758, 19.024], [4.173, 5.602, 21.708], [7.33, 1.612, 17.674], [5.759, 9.409, 16.608], [9.358, 0.246, 18.063], [5.11, 2.016, 12.384], [7.369, 4.51, 18.664], [6.22, 10.152, 12.506], [1.646, 8.475, 16.276], [4.896, 2.971, 16.162], [7.741, 3.721, 8.796], [4.827, 0.438, 13.673], [7.913, 4.801, 12.892], [4.216, 7.602, 11.662], [1.312, 5.217, 15.919], [1.56, 0.843, 12.426], [0.412, 9.779, 15.561], [4.555, 9.175, 14.047], [2.721, 0.795, 13.817], [4.093, 4.088, 12.231], [2.842, 7.659, 15.353], [9.491, 2.016, 19.731]]}, "structure_after_r2SCAN": {"cell_angstrom": [10.5, 10.5, 29.0], "elements": "O O O O Si O O Si Si Si O O Si O O O O Si Si O O O O O Si Si O Si O O O O O Si Si Si O Si Si Si Si O O O O O O Si O O O O O O O O O O Si Si Si O O Si O O Si O O O Si O O O Hf O O Hf O O O Hf O O Hf O Hf Hf O O O O Hf Hf Hf O O O Hf Hf O O O O O O O Hf Hf Hf Hf O O Hf Hf O O O O Hf O O Hf Hf O Hf O Hf O O O Hf O O O O O O Hf O O O O O Na O O O Ti Ti Na Ti O Na O Ti O O O Na O O", "tags": "010010111110011101101110100110101000000001110010011010100001000001101110212112121222212221121112211222222211111112221111121121121212121222221211111111111111111111", "positions_angstrom": [[6.782, 2.084, 7.71], [10.18, 7.861, 10.554], [2.41, 1.189, 8.508], [6.141, 0.869, 5.471], [10.797, 5.522, 16.72], [6.708, 7.78, 6.739], [2.225, 4.998, 13.232], [9.213, 1.028, 12.052], [0.177, 4.418, 9.829], [7.61, 9.183, 12.342], [0.712, 7.088, 17.194], [4.824, 8.987, 5.592], [7.979, 6.825, 7.157], [1.471, 2.785, 14.644], [4.646, 5.783, 10.402], [0.861, 5.242, 11.0], [10.348, 5.186, 8.392], [2.478, 2.359, 9.646], [8.636, 7.539, 10.112], [9.706, 1.882, 8.113], [2.507, 1.573, 11.039], [7.764, 7.886, 13.264], [8.068, 6.082, 10.562], [5.014, 4.557, 7.908], [6.453, 2.138, 11.427], [10.426, 5.354, 6.777], [1.465, 5.712, 6.325], [8.04, 4.637, 11.324], [1.951, 9.047, 9.71], [2.702, 5.34, 8.603], [1.103, 3.169, 9.452], [10.083, 3.88, 6.221], [10.364, 6.382, 13.253], [9.359, 0.531, 8.947], [7.016, 2.098, 6.098], [4.957, 0.007, 6.199], [5.346, 5.989, 5.649], [6.513, 0.741, 8.568], [1.21, 9.049, 8.231], [5.143, 7.518, 6.259], [9.977, 2.309, 6.566], [7.68, 8.658, 10.763], [7.898, 1.942, 12.148], [9.26, 3.888, 10.469], [9.336, 6.486, 6.282], [7.905, 10.429, 8.586], [3.756, 3.338, 9.698], [2.366, 6.455, 7.476], [0.948, 1.643, 6.232], [8.934, 10.074, 12.647], [6.212, 1.283, 10.038], [7.331, 5.355, 7.346], [1.091, 9.723, 12.01], [8.602, 1.874, 5.758], [6.723, 3.726, 10.888], [1.222, 7.476, 8.021], [6.362, 3.542, 5.697], [3.753, 7.246, 7.122], [2.174, 0.802, 6.912], [1.162, 5.973, 12.433], [5.979, 4.816, 6.627], [10.334, 9.829, 8.506], [5.356, 10.391, 7.796], [4.13, 4.898, 9.224], [1.809, 9.721, 6.883], [1.958, 7.314, 11.836], [2.259, 4.184, 14.707], [3.577, 0.885, 6.091], [9.568, 0.901, 10.464], [10.756, 4.442, 17.944], [1.129, 8.466, 11.016], [8.545, 7.534, 8.477], [8.057, 5.613, 21.543], [7.768, 9.672, 18.767], [2.805, 6.732, 21.839], [2.842, 8.398, 17.864], [3.042, 10.221, 16.274], [9.807, 1.48, 21.841], [9.844, 7.086, 19.688], [8.055, 8.139, 21.351], [2.786, 4.037, 19.194], [4.555, 4.148, 22.939], [4.547, 2.892, 21.356], [6.306, 8.105, 23.302], [2.805, 1.483, 21.841], [6.261, 6.948, 19.718], [6.308, 6.731, 21.834], [4.555, 9.398, 22.937], [2.808, 5.298, 23.369], [5.05, 6.837, 17.32], [4.712, 9.725, 18.939], [1.052, 8.139, 21.353], [8.012, 2.717, 19.135], [4.395, 2.93, 19.195], [4.489, 7.72, 19.067], [6.309, 5.297, 23.363], [1.054, 2.889, 21.358], [6.245, 1.802, 19.693], [6.657, 5.455, 17.09], [6.307, 1.481, 21.839], [9.806, 2.853, 23.311], [2.803, 8.105, 23.309], [6.306, 0.045, 23.366], [2.807, 0.047, 23.367], [4.555, 0.366, 21.547], [8.055, 2.889, 21.355], [3.829, 3.849, 15.009], [8.018, 7.789, 19.161], [1.151, 2.984, 19.021], [2.921, 0.054, 18.274], [6.312, 0.228, 17.874], [9.454, 5.558, 15.802], [6.608, 3.905, 15.67], [1.056, 9.394, 22.938], [8.056, 9.393, 22.936], [9.807, 0.044, 23.368], [6.596, 6.492, 15.134], [2.822, 1.535, 19.706], [7.87, 7.014, 17.434], [1.699, 0.967, 15.529], [1.509, 1.646, 17.429], [8.057, 0.364, 21.549], [8.486, 6.249, 14.18], [5.231, 7.942, 15.527], [9.805, 8.102, 23.305], [1.138, 7.833, 19.165], [2.806, 6.872, 19.772], [8.058, 4.147, 22.936], [5.428, 1.324, 15.058], [9.805, 5.296, 23.365], [4.52, 1.568, 17.616], [1.057, 4.146, 22.942], [5.137, 4.046, 17.684], [6.305, 2.856, 23.307], [10.52, 1.645, 12.759], [1.057, 0.362, 21.548], [1.058, 5.611, 21.549], [2.805, 2.856, 23.313], [9.808, 6.73, 21.836], [4.547, 8.141, 21.353], [1.075, 9.763, 18.852], [4.555, 5.615, 21.548], [7.705, 1.614, 17.506], [6.08, 9.409, 16.447], [9.71, 0.249, 17.902], [5.185, 2.029, 12.373], [7.693, 4.488, 18.533], [6.356, 10.183, 12.405], [1.953, 8.469, 16.176], [5.177, 2.993, 16.024], [7.772, 3.719, 8.81], [4.969, 0.403, 13.621], [8.081, 4.805, 12.896], [4.385, 7.638, 11.753], [1.585, 5.149, 15.79], [1.651, 0.872, 12.428], [0.689, 9.786, 15.485], [4.781, 9.117, 13.943], [2.911, 0.688, 13.716], [4.332, 4.163, 12.247], [3.111, 7.617, 15.242], [9.862, 1.995, 19.583]]}, "run_times": ["melt and quench of 2 cells with the learned potential PET-MAD, 64 runs (162 atoms): 1,758 to 5,861 s each on 4 vCPUs (AMD EPYC, Intel Xeon).", "r²SCAN relaxation, 127 runs (162 atoms): 90 to 885 s each on 16 vCPUs (AMD EPYC, Intel Xeon).", "HSE06 single point, 4 runs (162 atoms): 445 to 780 s each on 16 vCPUs (AMD EPYC, Intel Xeon)."]}